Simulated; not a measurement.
{"formula": "BaSr3Ti4O12", "space_group": "P4/mmm", "property": "vacancy", "of": {"defect": "Sr vacancy", "site": ["Sr", "2g", 0, 0, 0.2524], "charge": 0}, "method": {"name": "r²SCAN supercell, relaxed in a fixed cell", "program": "dft", "known_error": "In 25 pure metals the vacancy's energy was 0.3 eV from the measured one on average and up to 1.1 eV off, and five vacancies other than O's in compounds with a gap were 0.2 to 1.1 eV too low; no alloy or metallic compound was checked, and of magnetic compounds only two oxides, whose O vacancies were 0.3 and 0.9 eV too high."}, "notes": ["It is in a supercell of 100 atoms that repeats every 8.8 Å.", "In the compound the chemical potential of Sr is at most its element's, and wherever it is lower, the vacancy costs less by as much.", "Only the neutral defect was calculated, though in a crystal with a gap a charged one may cost less.", "An element's sites are numbered in the order in which the structure lists them.", "The remaining notes are on the crystal's structure and ground state.", "The gap in r²SCAN is typically 20 to 30% too narrow, by our tests."], "caution": "Some of these results are doubtful; see the notes after them.", "structure": {"cell": {"a": 3.929, "c": 15.716}, "sites": [["Ba", "1a", 0, 0, 0], ["Sr", "1b", 0, 0, 0.5], ["Sr", "2g", 0, 0, 0.2524], ["Ti", "2h", 0.5, 0.5, 0.1288], ["Ti", "2h", 0.5, 0.5, 0.3762], ["O", "1c", 0.5, 0.5, 0], ["O", "1d", 0.5, 0.5, 0.5], ["O", "2h", 0.5, 0.5, 0.2522], ["O", "4i", 0, 0.5, 0.1305], ["O", "4i", 0, 0.5, 0.3762]], "relaxed_in": "r²SCAN", "starting_structure": "a calculated one from the Materials Project"}, "values": {"formation_energy_with_its_atom_put_in_its_element_eV": 9.32, "the_same_with_no_atom_moved_eV": 10.52, "element_as": "fcc Sr (space group Fm-3m, ferromagnetic in r²SCAN, unlike the real metal; the moments lower that metal by about 8 meV per Sr atom)", "change_of_net_moment_muB": null}, "ground_state": {"method": "r²SCAN", "program": "dft", "energy_above_hull_meV_per_atom": 4, "magnetic_order": "none"}, "notes_on_the_results": {"notes": ["Of the sites that DFT relaxed, the cheapest is Sr2.", "Relaxing moves the nearest atoms: 12 O by 0.08 Å outwards.", "It has no moment. A state with 1.6 μB lies 0.03 eV lower in this cell. It was set aside, since it lies higher once each has its estimated correction for band filling. That estimate is rough for such a vacancy, so its moment is unsure. The crystal's gap in r²SCAN is 2.22 eV, and the vacancy leaves 2.0 holes in the valence band or near it. Electrons or holes crowd the band of so small a cell, and an estimate of that, 0.31 eV, has been taken off the energy. Even so, the vacancy's energy can lie 0.5 eV from a lone one's.", "Many real oxides, nitrides and halides trap a hole on one or two anions beside a cation's vacancy, and a functional without exact exchange tends to spread it. So such a vacancy's empty levels may lie much deeper in the gap, and nothing here shows that it is a shallow acceptor.", "The vacancy is set against the supercell relaxed without it, which lies 0.09 eV under the undistorted crystal. A learned potential (PET-OMat) gave DFT its first guesses, and found no other low minimum by pushing the atoms around this vacancy. Eight further starting structures for DFT had a new bond between two of the vacancy's anions. Those gave no clearly lower form. Also relaxed: Sr1 from its first guess, 0.09 eV higher (its largest move is Ti's 0.11 Å); Sr1 from a starting structure with bonded anions, 0.44 eV higher (its largest move is O's 1.29 Å and its shortest new contact is O–O at 1.47 Å); Sr2 from a starting structure with bonded anions, 0.51 eV higher (its largest move is O's 1.29 Å and its shortest new contact is O–O at 1.47 Å); Sr1 from a starting structure with bonded anions, 0.52 eV higher; Sr2 from a starting structure with bonded anions, 0.54 eV higher; Sr2 from a starting structure with bonded anions, 0.64 eV higher; Sr2 from a starting structure with bonded anions, 0.72 eV higher; Sr1 from a starting structure with bonded anions, 1.89 eV higher; Sr1 from a starting structure with bonded anions, 2.54 eV higher."]}, "run_times": {"this_property": ["The learned potential PET-OMat, relaxations of a supercell with a vacancy (99 atoms, 2 defect positions): 1.9 min on 16 vCPUs (AMD EPYC).", "r²SCAN relaxation in a fixed cell, 13 runs (9 k-points): from 61 s (99 atoms, 8 steps) to 4.2 min (99 atoms, 17 steps) on 16 vCPUs (AMD EPYC), summing to 31 min.", "r²SCAN single point, 26 runs: from 27 s (99 atoms, 9 k-points) to 2.0 min (99 atoms, 9 k-points, spin-polarised) on 16 vCPUs (AMD EPYC), summing to 37 min.", "r²SCAN single point, 2 runs (20 atoms): 21 s (45 k-points) and 30 s (90 k-points) on 4 vCPUs (AMD EPYC).", "Together these used 19 vCPU-hours.", "Its runs, timed or not, include those on the perfect crystal, but not any shared ones behind its element's energy."]}}